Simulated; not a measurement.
{"formula": "CaBi2O4", "space_group": "C2/c", "property": "point defect", "of": {"defect": "interstitial Bi"}, "method": {"name": "r²SCAN supercell at one k-point, searched from several starting structures in PBEsol, corrected for its size, and set against HSE06's band edges", "program": "VASP 6.6.1, with our DFT code for the band edges and the permittivity, and pydefect 0.10.1 for the correction", "known_error": "This sort of defect wasn't checked systematically, but donors' levels deeper than 0.1 eV were 0.4 eV from measured ones on average, and anion vacancies' 0.6 eV; formation energies were 0.5 eV off for Schottky and Frenkel pairs, nearly all in halides, and a like calculation of neutral oxygen vacancies was 0.8 eV off."}, "notes": ["Charges from +3 to −3 were calculated, in a supercell of 56 atoms whose images lie 10.2 Å apart. There, at one mean-value k-point, away from Γ, VASP relaxed 24 defect structures with PBEsol, and then, with r²SCAN, the best at each charge that the defect held. A relaxation stops, often at its first step in the second functional, once it is predicted to gain under 4 meV more in the first or 8 meV in the second, and that gain is counted. One that runs out of steps may have up to 50 meV left. The size correction (after Kumagai and Oba) uses a static permittivity of 8 to 23 by axis.", "The remaining notes are on the crystal's structure and ground state.", "With spin–orbit coupling a gap in r²SCAN is usually too narrow, so it needn't be nearer the real one than the gap without."], "caution": "Some of these results are doubtful; see the notes after them.", "values": {"host_band_gap_eV": 3.67, "stable_charges": null, "transition_levels": [{"charges": "+3/+2", "above_valence_band_eV": 2.02, "below_conduction_band_eV": 1.65}, {"charges": "+2/+1", "above_valence_band_eV": null, "below_conduction_band_eV": null}, {"charges": "+1/-1", "above_valence_band_eV": null, "below_conduction_band_eV": null}, {"charges": "-1/-3", "above_valence_band_eV": 3.16, "below_conduction_band_eV": 0.51}], "formation_energy_with_fermi_level_at_valence_band_top_eV": {"+3": -3.1, "+2": -1.08, "+1": null, "0": 3.67, "-1": 5.83, "-2": 9.05, "-3": 12.14}, "formation_energy_with_fermi_level_in_mid_gap_eV": null, "growth_for_these_energies": {"favours_the_defect": "most", "chemical_potentials_from_elements_at_0_K_eV": {"Bi": 0.0}, "in_equilibrium_with": ["elemental Bi"]}, "opposite_growth": {"chemical_potentials_from_elements_at_0_K_eV": {"Bi": -1.69}, "in_equilibrium_with": ["O₂ gas at 1000 K and 1 bar", "solid CaO from the Materials Project"], "adds_to_formation_energy_eV": 1.69}, "unpaired_electrons": {"+3": 0, "+2": 1, "+1": 0, "-1": 0, "-3": 0}, "capture_of_a_carrier": {"charge_before": 2, "captures": "hole", "zero_phonon_line_eV": 2.02, "relaxation_energy_eV": 0.95, "mean_phonon_energy_meV": 36, "huang_rhys_factor": null, "classical_barrier_to_nonradiative_capture_eV": 0.3, "emission_peak_if_radiative_eV": 1.07, "emission_width_at_300_K_eV": 0.56}}, "structure": {"cell": {"a": 16.814, "b": 11.64, "c": 12.342, "beta": 125.02}, "sites": [["Ca", "8f", 0.0469, 0.1007, 0.4188], ["Ca", "8f", 0.2066, 0.2129, 0.3365], ["Bi", "8f", 0.0624, 0.4065, 0.4395], ["Bi", "8f", 0.0844, 0.26, 0.9888], ["Bi", "8f", 0.1472, 0.0976, 0.7683], ["Bi", "8f", 0.1911, 0.4618, 0.7844], ["O", "8f", 0.004, 0.1069, 0.9242], ["O", "8f", 0.0597, 0.3657, 0.6054], ["O", "8f", 0.0644, 0.2834, 0.1392], ["O", "8f", 0.1019, 0.062, 0.2844], ["O", "8f", 0.1452, 0.2722, 0.4532], ["O", "8f", 0.1873, 0.0826, 0.6356], ["O", "8f", 0.2002, 0.4899, 0.6216], ["O", "8f", 0.2239, 0.1844, 0.1595]], "relaxed_in": "r²SCAN", "starting_structure": "a calculated one from the Materials Project"}, "ground_state": {"method": "r²SCAN", "program": "our DFT code", "energy_above_hull_meV_per_atom": 0, "magnetic_order": "none"}, "notes_on_the_results": {"notes": ["Aligned by the mean electrostatic potential, HSE06's valence-band top lies 0.49 eV below r²SCAN's, and its conduction-band bottom 0.18 eV above r²SCAN's, whose gap is 2.99 eV with the supercell's settings. These values leave out spin–orbit coupling, which narrows the ground state's gap by 0.12 eV. Unless it is said below, a deep level stays put while those edges move, so its depth changes by that edge's shift.", "The level (−1/−3) takes more than one electron at once, but there the charge −2 lies 0.07 eV higher, so near that a negative U isn't shown.", "At a charge of +3, it has 3 O at 2.06 to 2.23 Å, and one Bi atom has moved 1.2 Å away from it. At a charge of +2, with one unpaired electron and 41% of the atoms' spin on one Bi, it has 2 O at 2.05 to 2.23 Å, and one Bi atom has moved 1.4 Å away from it. At a charge of −1, it has 2 O at 2.45 to 2.49 Å and 1 Bi at 2.94 Å, and one O atom has moved 1.2 Å off its site. At a charge of −3, it has 4 Bi at 2.85 to 3.31 Å and 2 O at 2.88 to 3.23 Å, and one O atom has moved 1.4 Å off its site.", "At a charge of +1 it or the atoms near it can rearrange, but the best such structure that was found misses being stable by 0.12 eV where it comes nearest: it has 2 O at 2.10 to 2.12 Å, and one Bi atom has moved 1.5 Å away from it.", "At a charge of +2 the defect can capture a hole from the valence-band top, which frees 2.02 eV. The atoms then move, by 14.0 amu^½ Å in mass-weighted distance, and give 0.95 eV to phonons, so the emission peaks at 1.07 eV. Of that relaxation, 0.29 eV is the correction for the cell's size, mostly for the ions' polarisation beyond it. The motion and its forces are only those within the cell. By the forces that set off that motion, the phonons' mean energy is 36 meV, and so the Huang–Rhys factor is 26. That makes the band 0.44 eV wide at half its height in the cold, and 0.56 eV at 300 K. The two states' parabolas cross 0.30 eV up, which is the classical barrier to capture without light. Any error in HSE06's gap passes into these energies. Stiff modes rule the phonons' mean energy, and far softer ones the atoms' motion, so that Huang–Rhys factor can't be trusted. The hole is taken from its band's edge, though by this method it first traps itself in this crystal, by 0.61 eV, which would lower the zero-phonon line by as much. In our tests in GaN, this method's emission peaks were 0.15 to 0.9 eV too low.", "At a charge of −1 at least one starting structure didn't settle, or rearranged the whole cell, and is left out. The search stops at a charge of +3, though the defect has more electrons to lose. So a level may be missing, and the formation energy too high where the Fermi level is low.", "The closed shell at a charge of +1 came out unstable beside a stable open one, from whose structure it wasn't started. So a lower form or spin of it may have been missed, and its energy and levels aren't settled. That charge may be the lowest in mid-gap, so the energy there isn't settled.", "These numbers aren't settled, and are only for information. The charges that came out stable are +3, +2, −1 and −3. With the Fermi level at the valence-band top, the formation energy came out at 1.35 eV at a charge of +1. Counted from the valence-band top, the runs put the level (+2/−1) at 2.30 eV. In mid-gap the formation energy came out at 2.41 eV.", "O₂ is taken as no richer than at 1000 K and 1 bar, and all else is at 0 K. With the Fermi level less than 1.03 eV above the valence-band top its energy is below zero, so it would form until it had pushed the Fermi level back.", "The size correction reaches 1.8 eV, so the energy at a charge of +3 is less sure. Each charge's spin was chosen in PBEsol, at a k-point that splits degenerate levels, so a higher one may be the true one. Only its likeliest places were calculated, so a lower one may have been missed. Only the nearest neighbours are listed, so longer bonds may be left out. In such a compound of Bi, HSE06's gap may be too wide as well as too narrow, and the levels' depths err with it. The edges' error also passes into the formation energies of charged states, and of those with a shallow or localised carrier.", "The remaining notes are on the crystal's structure and ground state.", "Learned potentials relaxed some other structures of this formula and put them higher, and DFT didn't calculate them, so one may still be lower.", "The ground state's band edges weren't searched for again with spin–orbit coupling, so its gap with that may be too wide.", "Without spin–orbit coupling, a wide gap in r²SCAN of an oxide of Bi is typically within about 10% of the measured edge of absorption."]}, "run_times": {"this_property": ["Our DFT code, r²SCAN single point (56 atoms, 12 k-points): 10 s on 16 vCPUs (AMD EPYC).", "Our DFT code, HSE06 single point with band energies (56 atoms, 9 k-points, bands at 1 k-point): 4.9 min on 32 vCPUs (AMD EPYC).", "Our DFT code, r²SCAN single point with band energies (56 atoms, 3×3×3 k-mesh, bands at 4 k-points): 23 s on 16 vCPUs (AMD EPYC).", "Our DFT code, r²SCAN DFPT Γ-point phonons, permittivity and Born charges with their ground state (56 atoms, 12 k-points, further k-points of its own for the field's response): 6.2 min on 16 vCPUs (AMD EPYC).", "pydefect, finite-size charge corrections, 30 runs: 2 to 3 s each on 4 vCPUs, summing to 77 s.", "Its runs, timed or not, include those on the perfect crystal, and any on an element, but not those behind its hull of competing phases."]}}